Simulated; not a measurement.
{"formula": "ZrRu", "space_group": "Pm-3m", "property": "relaxed structure and ground state", "method": {"name": "r²SCAN+rVV10", "program": "dft", "in_general": "The crystal is relaxed with density functional theory in a plane-wave PAW code, using r²SCAN+rVV10, with spin. That is r²SCAN, a meta-GGA functional, with the nonlocal rVV10 term for dispersion forces. DFT starts from a learned potential's guess (PET-MAD or PET-OMat) where that lies near the starting structure, and from the starting structure too where the guess goes far. A few collinear magnetic orders are tried wherever a moment survives, and the relaxation keeps the starting symmetry unless such an order lowers it. All this is at 0 K, for perfectly ordered crystals, without zero-point energy, spin–orbit coupling or a Hubbard U."}, "structure": {"cell": {"a": 3.25}, "sites": [["Zr", "1a", 0, 0, 0], ["Ru", "1b", 0.5, 0.5, 0.5]], "relaxed_in": "r²SCAN+rVV10", "starting_structure": "a measured one from the Crystallography Open Database", "before_relaxation": {"space_group": "Pm-3m", "cell": {"a": 3.25}, "sites": [["Zr", "1a", 0, 0, 0], ["Ru", "1b", 0.5, 0.5, 0.5]]}}, "values": {"volume_Å3_per_atom": 17.16, "density_g_per_cm3": 9.3, "formation_energy_eV_per_atom": -0.714, "cohesive_energy_eV_per_atom": 7.05, "band_gap_eV": 0.0, "magnetic_order": "none"}, "measured": ["Measured at an unlisted temperature: a = 3.250 Å (Zeitschrift für Metallkunde 54, 455, 1963; COD 1539013). The relaxed volume is the same."], "notes_on_the_results": {"notes": ["Relaxed ZrRu: space group Pm-3m, 2 atoms in the primitive cell, 17.16 Å³ per atom, 9.30 g/cm³", "Neighbours: Zr has 8 Ru at 2.81 Å and 6 Zr at 3.25 Å. Ru has 8 Zr at 2.81 Å and 6 Ru at 3.25 Å.", "Formation energy: −0.714 eV per atom, from ω-Zr (space group P6/mmm, lower in r²SCAN+rVV10 than its usual form) and hcp Ru (space group P6_3/mmc).", "Cohesive energy: 7.05 eV per atom, from free atoms. The elements' own are Zr 5.98, Ru 6.69. The calculated values leave out spin–orbit coupling.", "Magnetism: no moments. No lower state came from starting with parallel spins. The first, coarse run had moments, which died in the relaxation.", "Band gap (r²SCAN+rVV10): none, so it is a metal. Its electrons could fill whole bands, but these overlap the next by at least 1.81 eV. The density of states at the Fermi level, averaged over about 0.1 eV, is 0.23 per eV per atom."]}, "run_times": {"this_calculation": ["r²SCAN+rVV10 single point, 4 runs (2 atoms): from 2 s (1,458 k-points, light settings) to 4 s (1,458 k-points, spin-polarised, light settings) on 4 vCPUs, summing to 12 s.", "r²SCAN+rVV10 relaxation, 3 runs (2 atoms): from 8 s (6,912 k-points, 4 steps) to 38 s (2,916 k-points, spin-polarised, 5 steps) on 4 vCPUs, summing to 63 s.", "r²SCAN+rVV10 single point with band energies (2 atoms, 1,372 k-points, bands at 204 k-points): 4 s on 4 vCPUs (Intel Xeon).", "Together these used 5.3 vCPU-minutes."]}}